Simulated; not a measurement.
{"series": "Knocking Zr, kicked with any ligands of its own, off bare monoclinic ZrO₂(-111), along the normal, after a modification (1 in the cell, or 0.8 per nm²)", "what_changes": "the modifier, and with it the site", "about": "These values are gathered from the members' own records, and the series may have further members that aren't given here. A pair of members is compared in the methods that have both. The methods disagree on it if two put it in opposite orders, each by more than any stated margin, and it's otherwise too close to tell if one is within that margin. Signs are counted likewise. A percentage is null where the mean size is within the margin. Agreement between methods doesn't show that they're right.", "quantities": [{"quantity": "the least kick that takes it off, in eV", "methods_and_checks": ["Molecular dynamics in r²SCAN in VASP, on few k-points, with each threshold found to within 3%. Where surfaces are compared, each has one site, chosen for its few bonds to the host, and beside a foreign atom if any is. It needn't be the easiest site. A group's atoms all get the same velocity, and the threshold for a recoil of just one of them could be quite different. A sample was searched again in other functionals. Three thresholds in r²SCAN were checked against electron-beam damage. A threshold's largest part is the energy to free an atom, which was checked by 24 elements' cohesive energies, without zero-point or spin–orbit terms. In r²SCAN those are a mean of 0.36 eV (6%) off, and the differences between elements 0.51 eV (25%), of which 94% have the right sign. The three thresholds meet the marks that were set beforehand, and those differences miss theirs, of 20%. Neither check has a surface of this sort, so it's unchecked."], "members": [{"member": "O replaced by 2 Br: Zr from atom 96, with 7 bonds to Br and O", "note": "The search was stopped unfinished, for want of computing time. A kick of 20.34 eV took the Zr off, as ZrBr₂O. One of 17.71 eV didn't. Its own record lists doubts."}, {"member": "O replaced by 2 Cl: Zr from atom 97, with 7 bonds to Cl and O", "note": "ZrCl₂O leaves. Its own record lists doubts.", "r²SCAN": 19.5}, {"member": "O replaced by 2 F: Zr from atom 98, with 7 bonds to F and O", "note": "ZrF₂O leaves. Its own record lists doubts.", "r²SCAN": 31.5}]}, {"quantity": "the frozen removal energy, in eV", "methods_and_checks": ["In VASP, on few k-points. The energy to take the kicked atoms far away with every atom frozen, theirs and the slab's, as single points on the r²SCAN structure. The slab and the free atoms are each neutral, and each the lowest that a few starting spins led to. The other methods start from r²SCAN's electronic states, and only rVV10 has long-range dispersion. Nothing relaxes, so it's more than a desorption energy. It can't be measured."], "members": [{"member": "O replaced by 2 Br: Zr from atom 96, with 7 bonds to Br and O", "note": "Its own record lists doubts.", "r²SCAN": 23.1, "r²SCAN+rVV10": 23.43, "PBEsol": 23.39, "RPBE": 21.1, "HSE06": 23.64}, {"member": "O replaced by 2 Cl: Zr from atom 97, with 7 bonds to Cl and O", "note": "Its own record lists doubts.", "r²SCAN": 23.63, "r²SCAN+rVV10": 23.96, "PBEsol": 23.94, "RPBE": 21.66, "HSE06": 24.17}, {"member": "O replaced by 2 F: Zr from atom 98, with 7 bonds to F and O", "note": "Its own record lists doubts.", "r²SCAN": 24.5, "r²SCAN+rVV10": 24.83, "PBEsol": 24.91, "RPBE": 22.57, "HSE06": 24.87}], "agreement": {"margin": 0.1, "all methods": {"on_each_member's_sign": {"agree": 3, "disagree": 0}, "on_each_pair's_order": {"agree": 3, "disagree": 0}}, "r²SCAN+rVV10 against r²SCAN": {"on_each_member's_sign": {"agree": 3, "disagree": 0}, "on_each_pair's_order": {"agree": 3, "disagree": 0}, "mean_difference": 0.33, "mean_absolute_difference_as_percent_of_the_mean_size": 1.4, "mean_absolute_difference_in_changes_between_members_as_percent_of_their_mean_size": 0.0}, "PBEsol against r²SCAN": {"on_each_member's_sign": {"agree": 3, "disagree": 0}, "on_each_pair's_order": {"agree": 3, "disagree": 0}, "mean_difference": 0.337, "mean_absolute_difference_as_percent_of_the_mean_size": 1.4, "mean_absolute_difference_in_changes_between_members_as_percent_of_their_mean_size": 8.6}, "RPBE against r²SCAN": {"on_each_member's_sign": {"agree": 3, "disagree": 0}, "on_each_pair's_order": {"agree": 3, "disagree": 0}, "mean_difference": -1.97, "mean_absolute_difference_as_percent_of_the_mean_size": 8.3, "mean_absolute_difference_in_changes_between_members_as_percent_of_their_mean_size": 5.0}, "HSE06 against r²SCAN": {"on_each_member's_sign": {"agree": 3, "disagree": 0}, "on_each_pair's_order": {"agree": 3, "disagree": 0}, "mean_difference": 0.483, "mean_absolute_difference_as_percent_of_the_mean_size": 2.0, "mean_absolute_difference_in_changes_between_members_as_percent_of_their_mean_size": 12.1}}}]}